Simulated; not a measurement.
{"title": "Selective deposition: a molecule's loss from a full layer of butanal on bare C54-TiSi₂(001), by heat", "notation": "A star marks what is bound to the surface. Where an atom or a bond is called the face's, it may be the layer's.", "scope": "Only a few sorts of loss were searched, and “the by-product” is whatever leaves the layer. The molecule's going back as it came isn't among them. What a scission leaves on the metal wasn't followed further. No other isomer of what leaves was searched.", "series": [{"series": "Selective deposition: a molecule's loss from a layer of butanal on each surface, by heat", "what_changes": "the surface"}, {"series": "Selective deposition: a molecule's loss from a layer of each inhibitor on bare C54-TiSi₂(001), by heat", "what_changes": "the inhibitor"}], "method": {"slab": "The slab was cut from the bulk crystal, with 4 atomic layers. The lowest 2 are held at the bulk's places. It carries a layer of C₄H₇O and H from butanal, held by O–Ti, C–Si and C–Ti bonds (butanal → C₄H₇O* + H*), with 6 in the cell, or 3.8 per nm². Learned potentials proposed that packing, and it's full by our own criterion. For each sort of loss up to three molecules were tried, from the half that the potential finds better held (or the nearest pairs, for a disulfide), and the easiest is given. A weaker one may go sooner, and the last ones later. For this record DFT relaxed all but the 48 held atoms of the slab's 174 (Ti₃₂Si₆₄C₂₄H₄₈O₆), in a periodic cell of 12.55 by 12.62 Å at 98° (1.57 nm²) that is 27.5 Å high.", "dft": "Plane-wave PAW DFT, with a cutoff of 540 eV (around which the plane waves fade out), a 2×2 mesh of k-points shifted from Γ by 0.5 and 0.5 of a step, Gaussian smearing of 0.2 eV and a dipole correction. Structures were converged on r²SCAN+rVV10's own forces, to 0.03 eV/Å unless a doubt says otherwise, by our optimiser, in which a learned potential only chooses the next point. Each energy is then a single point with a search for lower electronic states, magnetic ones included. The values in optB88-vdW, rev-vdW-DF2 and RPBE are such single points on r²SCAN+rVV10's structures, and not those methods' own minima or saddles. RPBE has no dispersion term, so can put a state that dispersion binds, as it does a large adsorbed molecule, far too high.", "search_for_reactions": "The sorts of reaction were chosen by rule, from the molecule's groups and the face's sites. Each was searched with the potential PET-MAD (PET-MAD-S 1.6, learned from r²SCAN without spin), with D3(BJ) added, from many conformers at a few sites of each kind, by climbing from half-made bonds and by driving them. DFT followed the likeliest paths of the likeliest sorts, going by their tops and by how firmly their products are held. A product is its own path's, and a lower one may lie at another site. A saddle has a negative curvature in DFT, and was followed down on both sides. No barrier was searched for between the layer and a path's own start. A lower path, or another reaction altogether, may exist.", "warnings": "The optimiser's points go through the program's interface for dynamics, which can warn of a trajectory's energy whenever the search jumps to an unrelated structure. A real change of electronic state at a given structure shows against its single point, and is then listed as a doubt.", "states": "All of these are r²SCAN+rVV10's, unless a key names another method. An atom's number is its place in the cell, and a bonded neighbour is any atom within about 1.3 times the sum of the covalent radii, which at a saddle can be a mere contact. Energies count from the surface before the step, with any arriving gas far away. An imaginary wavenumber is from DFT's curvature along a direction that the optimiser's model gave, so its size is a lower limit. The dipole is the whole cell's, and is positive where its positive end is on top. Lists of vibrations hold the other atoms still, and so can give a smaller imaginary one. Positions are those of the molecule and the atoms that hold it, with the vacuum along +z."}, "known_errors": ["This method's transition states missed our check against measurements: r²SCAN+rVV10 put 18 of 19, mostly of small molecules on silicon and metals, lower against the gas than experiments do, and was off by 0.38 eV on average (76% of their mean size, or 3.7 decades in a rate at 250 °C), and rev-vdW-DF2 by 0.30 eV (59%). A second check judged r²SCAN+rVV10's mean errors by pass marks that we fixed beforehand. Its measurements are mostly of small molecules, and its desorptions mostly of weakly bound ones, near 200 K. The 55 free-energy barriers to desorption from metals were 22% off, mostly too high, which passes, but is no better than guessing one value for all (rev-vdW-DF2 was 30% off, mostly too low, and misses). Without Au and Ag r²SCAN+rVV10's error is 32%, which would miss. The 31 on bare oxides and graphite were 18% off, which passes (rev-vdW-DF2 was 29% off, and misses). The 20 prefactors of desorption were 1.5 decades off, mostly too high, which only just passes, but is no better than guessing one value for all. The 16 free-energy barriers to a first reaction on metals were 26% off, mostly too low, which misses (rev-vdW-DF2 was 26% off, mostly too low, and misses). The 14 free-energy barriers to a layer's decomposition on metals were 51% off, mostly too high, which misses, and is no better than guessing one value for all (rev-vdW-DF2 was 50% off, and misses). The worst was four times too high, in a perfect layer that left its fragments no free site, and 3 more layers gave no value. The 10 chances that a precursor reacts at a collision were 4.2 decades off, too high in 8, which misses, and is no better than guessing one value for all (rev-vdW-DF2 was 4.0 decades off, too high in 8, and misses). About half of those references are our estimates from the dose that saturates a face, whereas the calculation is for its best site. The 12 chances that H₂ or CH₄ reacts at a collision with a metal were 1.6 decades off, too high in 12, which passes (rev-vdW-DF2 was 1.0 decades off, too high in 10, and passes). The 43 full layers' densities were 27% off, which misses. On metals the outcome was right for 42 of 43 molecules that react on heating, and 18 of 27 that leave whole, which misses. Another 5 of its slowest cases hadn't ended. No rate was checked for a precursor of Mo, Ru or Hf, on a native oxide, or for any precursor on a layer.", "Outside the rates, energies are electronic ones, extrapolated to no smearing, with no zero-point, thermal or entropy terms and no spin–orbit coupling. They hold for this slab and coverage, and the slab's size wasn't varied for this case.", "The layer is one small, perfect patch, and its neighbours' rearranging adds noise to every energy. A molecule beside a gap, a step or an earlier loss may go much sooner. One that has made further bonds to the face or to its neighbours, which this layer leaves out, may go much later.", "These are calculated steps on ideal slabs, and no forecast of whether or where a film grows, even where the methods agree. A rule that we built on such steps called 22 of 50 published cases of selective deposition rightly (44%), where always saying “no selectivity” gets 25.", "The TiSi₂(001) slab isn't in its lowest form. The values here count from the slab as it was prepared, unless they say otherwise. We didn't test whether a state has taken a lower form."], "doubts": ["Some of these results are doubtful; see the notes after them."], "reactions": [{"sort": "C–C scission", "equation": "C₄H₇O* → C₃H₇* + CO*", "reacting_bonds": {"where_the_path's_search_began": "with the C brought to a TiH bonded to one O, eight Si and two Ti, for the first molecule that was tried", "bonds_to_break": ["C126–C125"], "pairs_that_the_search_drew_together": ["C125–Ti74"]}, "outcome": "One saddle was found on the path.", "values": [{"quantity": "energy of the highest saddle, from the surface before it", "eV": {"r²SCAN+rVV10": 1.55, "optB88-vdW": 1.45, "rev-vdW-DF2": 1.47, "RPBE": 1.45}, "agreement": "The slab's 3 methods with dispersion agree on the sign, and span 0.10 eV, or 6% of r²SCAN+rVV10's value. RPBE, without dispersion, has the same sign as r²SCAN+rVV10."}, {"quantity": "reaction energy with all the products on the surface, from the surface before it", "eV": {"r²SCAN+rVV10": 1.34, "optB88-vdW": 1.23, "rev-vdW-DF2": 1.3, "RPBE": 1.28}, "agreement": "The slab's 3 methods with dispersion agree on the sign, and span 0.11 eV, or 8% of r²SCAN+rVV10's value. RPBE, without dispersion, has the same sign as r²SCAN+rVV10."}], "states": [{"state": "the path's start", "is": "a minimum", "energy_eV": 0.0, "lengths_Å": {"C126–C125": 1.53, "C125–Ti74": 3.06}}, {"state": "the saddle", "is": "a saddle", "energy_eV": 1.55, "lengths_Å": {"C126–C125": 2.3, "C125–Ti74": 2.43}, "imaginary_wavenumber_per_cm": 353, "bonded_neighbours_Å": {"Ti74": "H148 1.84, O153 2.27, C125 2.43, C126 2.48, Si82 2.59, Si58 2.65, Si90 2.66, Si81 2.67, Si94 2.76, Si68 2.78, Si92 3.03", "C125": "H133 1.09, H134 1.10, C124 1.51, Ti74 2.43", "C126": "O127 1.34, Si81 1.89, Si94 1.91, Ti77 2.29, Ti74 2.48"}, "bader_charges_e": {"Ti74": 1.49, "C125": -0.25, "C126": -0.87}, "work_function_eV": 3.88, "dipole_e_Å": -0.01}, {"state": "the path's end", "is": "a minimum", "energy_eV": 1.34, "lengths_Å": {"C126–C125": 2.74, "C125–Ti74": 2.25}, "bonded_neighbours_Å": {"Ti74": "H148 1.86, O153 2.25, C125 2.25, C126 2.53, Si82 2.63, Si81 2.65, Si90 2.66, Si58 2.76, Si94 2.82, Si68 2.91, Si92 3.09", "C125": "H134 1.10, H133 1.10, C124 1.53, Ti74 2.25", "C126": "O127 1.34, Si81 1.87, Si94 1.87, Ti77 2.13, Ti74 2.53"}, "bader_charges_e": {"Ti74": 1.57, "C125": -0.31, "C126": -1.08}, "work_function_eV": 4.07, "dipole_e_Å": -0.18}], "vibrations_at_its_top": {"method": "r²SCAN+rVV10, harmonic, with imaginary wavenumbers written as negative", "moving_atoms": "C2H3Ti", "zero_point_energy_less_the_reactants_eV": -0.07, "wavenumbers_per_cm": [3082, 3001, 1451, 1418, 1368, 1098, 1010, 859, 757, 692, 680, 611, 418, 346, 268, 240, 173, -322]}, "positions_Å": {"the saddle": "Ti74 2.31 11.93 12.69; Ti77 3.11 16.37 12.50; Si81 1.19 14.32 12.28; Si94 4.23 13.88 12.26; C124 3.09 12.88 15.97; C125 1.99 12.78 14.95; C126 2.72 14.28 13.37; O127 2.97 15.29 14.22; H133 1.25 13.56 15.10; H134 1.48 11.81 14.99", "the path's end": "Ti74 2.26 11.96 12.86; Ti77 3.13 16.33 12.48; Si81 1.20 14.31 12.29; Si94 4.23 13.88 12.27; C124 2.96 12.68 16.01; C125 1.83 12.46 15.01; C126 2.76 14.40 13.31; O127 2.94 15.34 14.25; H133 1.19 13.36 15.03; H134 1.20 11.62 15.33"}}], "rates": {"about": "Rates are by transition-state theory, from each named method's energies on r²SCAN+rVV10's structures, with a value for each temperature. The spread is the range of the methods' logarithms. rev-vdW-DF2 and optB88-vdW are close kin, so their agreement shows little. Gases are ideal, with their translation, rigid rotation, symmetry number and spin. Calculated vibrations are r²SCAN+rVV10's harmonic ones, of the whole molecule and of the surface's light atoms that it engages. A small imaginary one counts as real, and any under 50 cm⁻¹ is raised to that. Estimated vibrations come from a rule of ours, which turns a gas's rigid motions into soft vibrations and is fitted to calculated ones, so their prefactors are only typical ones. On 919 calculated states, most of them outside that fit, it misses the free energy's thermal part by 12% on average (about 13-fold in a rate at 280 °C), and by far more with bulky ligands, so it's shifted to match a like calculated state where there is one. “At once” marks a constant over kT/h, about 10¹³ s⁻¹, where this theory fails and no spread is given. A reaction's rate is how fast an unreacted site is converted for good, if that were its only reaction. A product can fall back until its by-product leaves, or until a further step uses it up, which is assumed to take a second. Only the time that a site spends unreacted is counted, so a rate can exceed that step's. Tunnelling, other conformers and a weakly bound molecule's free gliding are left out, so the spread isn't the whole error. These are single steps on an ideal face, and not rates of growth.", "celsius": [150, 250, 350, 450], "reactions": [{"equation": "C₄H₇O* → C₃H₇* + CO*", "note": "By r²SCAN+rVV10 at 150 °C its product mostly falls back, so its rate rests on the assumed further step, and would be higher if that is quicker, as when its parts move apart on the metal or one of them desorbs.", "vibrations": "calculated and estimated", "over_its_transition_state": {"log10_prefactor_per_second_at_250_C": 13.5, "arrhenius_activation_energy_eV_at_250_C": {"r²SCAN+rVV10": 1.53, "rev-vdW-DF2": 1.44, "optB88-vdW": 1.42}, "log10_rate_constant_per_second": {"r²SCAN+rVV10": [-4.6, -1.2, 1.2, 2.9], "rev-vdW-DF2": [-3.6, -0.4, 1.9, 3.5], "optB88-vdW": [-3.4, -0.2, 2.0, 3.6], "spread": [1.2, 1.0, 0.8, 0.7]}}, "log10_reverse_rate_constant_per_second": {"r²SCAN+rVV10": [9.8, 10.5, 10.9, 11.3], "rev-vdW-DF2": [10.2, 10.8, 11.3, 11.6], "optB88-vdW": [9.7, 10.4, 10.9, 11.3], "spread": [0.5, 0.4, 0.4, 0.3]}, "log10_rate_of_first_reaching_its_product_per_site_per_second": {"r²SCAN+rVV10": [-4.6, -1.2, 1.2, 2.9], "rev-vdW-DF2": [-3.6, -0.4, 1.9, 3.5], "optB88-vdW": [-3.4, -0.2, 2.0, 3.6], "spread": [1.2, 1.0, 0.8, 0.7]}, "log10_rate_per_site_per_second": {"r²SCAN+rVV10": [-14.4, -11.6, -9.7, -8.4], "rev-vdW-DF2": [-13.8, -11.2, -9.4, -8.1], "optB88-vdW": [-13.0, -10.5, -8.8, -7.6], "spread": [1.4, 1.1, 0.9, 0.8]}}]}, "notes_on_the_results": {"doubts": ["This four-layer slab takes a slight (2×1) distortion, which is calculated and not a measured one.", "In C₄H₇O* → C₃H₇* + CO* nothing was followed to the gas. Its products lie where the path ended, which may be far above their lowest places. So the molecule may decompose nearly as fast as it crosses that top."]}, "run_times": ["r²SCAN+rVV10 relaxation, with the learned potential PET-MAD choosing the steps (174 atoms): 104 s on 16 vCPUs (AMD EPYC).", "r²SCAN+rVV10 single point, with a search for lower electronic states, 4 runs (174 atoms): 781 to 1,488 s each on 16 vCPUs (AMD EPYC, Intel Xeon).", "search for the step's paths with the learned potential PET-MAD and D3(BJ) (174 atoms): 6,373 s on 32 vCPUs (AMD EPYC).", "r²SCAN+rVV10 search for saddles and their ends in the DFT code, with the learned potential PET-MAD choosing the steps (174 atoms): 2,453 s on 16 vCPUs (AMD EPYC).", "rev-vdW-DF2 single point, with a search for lower electronic states (174 atoms): 702 s on 16 vCPUs (Intel Xeon).", "optB88-vdW single point, with a search for lower electronic states (174 atoms): 659 s on 16 vCPUs (Intel Xeon).", "RPBE single point, with a search for lower electronic states (174 atoms): 527 s on 16 vCPUs (AMD EPYC).", "rev-vdW-DF2 single points on 2 structures in the DFT code, with a search for lower electronic states (174 atoms): 1,992 s on 16 vCPUs (Intel Xeon).", "optB88-vdW single points on 2 structures in the DFT code, with a search for lower electronic states (174 atoms): 2,185 s on 16 vCPUs (Intel Xeon).", "RPBE single points on 2 structures in the DFT code, with a search for lower electronic states (174 atoms): 805 s on 16 vCPUs (AMD EPYC).", "r²SCAN+rVV10 force constants by finite differences in the DFT code, 2 runs (174 atoms): 968 to 1,276 s each on 16 vCPUs (AMD EPYC)."]}